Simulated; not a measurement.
{"formula": "Sr5Mg24", "space_group": "I-43m", "property": "orbital make-up of the electronic states", "method": {"name": "r²SCAN, with Löwdin's projections of the states", "program": "our DFT code", "known_error": "In our tests on 61 crystals, our DFT code and VASP agreed within 0.05 eV on a centre and 1 point on a share nine times in ten, but another choice of orbitals often changes a share by 10 to 60% of itself, and typically moves a centre by 0.1 eV, or by 0.3 for an early metal's d and 0.7 for a metal's p."}, "notes": ["Our DFT code projects the states on free atoms' orbitals, made orthogonal by Löwdin's method, and our own script averages over energy, so counts and shares are approximate.", "Densities of states are of both spins, and are converged to about 5%, except beside narrow peaks and in dips. Those at the Fermi level are averaged over about 0.1 eV, so beside a steep edge they take in its tail.", "The empty d shell of Sr is projected on for the shares, and not for the counts.", "The d shell of Sr is wide enough to take in part of the neighbours' states, so its weight at the Fermi level can be too high."], "caution": "Some of these results are doubtful; see the notes after them.", "structure": {"cell": {"a": 11.659}, "sites": [["Sr", "2a", 0, 0, 0], ["Sr", "8c", 0.1864, 0.1864, 0.1864], ["Mg", "24g", 0.0917, 0.0917, 0.7151], ["Mg", "24g", 0.1405, 0.1405, 0.4695]], "relaxed_in": "r²SCAN", "starting_structure": "a calculated one from the Alexandria database"}, "values": {"states_at_the_fermi_level_per_eV_per_atom": 0.67, "mean_states_per_eV_per_atom_in_ranges_from_the_fermi_level": {"−1.5 to 0 eV": 0.51, "−0.3 to 0 eV": 0.63, "0 to 0.3 eV": 0.54, "0 to 1.5 eV": 0.47}, "shares_at_the_fermi_level_percent": {"Sr 4d": 34, "the rest": 66}, "states_at_the_fermi_level_per_eV_per_atom_of_its_element": {"Sr 4d": 1.33}}, "ground_state": {"method": "r²SCAN", "program": "our DFT code", "energy_above_hull_meV_per_atom": 70, "magnetic_order": "none"}, "notes_on_the_results": {"notes": ["This analysis names no shell of its elements.", "Within 1.5 eV of the Fermi level the density of states, per eV and atom and averaged over about 0.1 eV, is highest (0.67) at −0.30 eV. Within 1.5 eV of the Fermi level it is lowest (0.38) at +1.05 eV.", "The rest of the states lies in shells that aren't named, such as most elements' outer s, or in no orbital, as between the atoms. At the Fermi level it is so large that the named shells are a poor description. Most metals' empty p shells aren't projected on, so their neighbours' counts and shares take in part of that weight."]}, "run_times": {"this_property": ["Our DFT code, r²SCAN single point with density of states (29 atoms, 5×5×5 k-mesh, 8×8×8 k-mesh for the density of states): 1.7 min on 16 vCPUs (Intel Xeon)."]}}